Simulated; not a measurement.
{"formula": "TlAlPo2", "space_group": "I4/mcm", "property": "effective masses", "method": {"name": "r²SCAN+rVV10 without spin–orbit coupling or phonons, as the bare bands' conductivity masses, averaged over each edge's carriers at 300 K", "program": "The DFT code and BoltzTraP2 26.3.1", "known_error": "In our tests on two lead chalcogenides, of whose gaps spin–orbit coupling takes much, masses without it were about four times the measured ones or more."}, "notes": ["A carrier's mass is the harmonic mean over directions.", "The distance to the next band is the least at one k-point, among the states within 0.1 eV of the edge.", "Coordinates of k are in the reciprocal axes of the conventional cell.", "The remaining notes are on the crystal's structure and ground state.", "Nearly all the compounds of Po from which the hull is built are copies of like elements' compounds, so a missing competing phase is likelier than usual.", "The ground state's two gaps alone don't show whether spin–orbit coupling has inverted the bands.", "Without spin–orbit coupling, the gap in r²SCAN+rVV10 of a compound of Pb, Bi or Po can be far wider than the real one, as it is in PbTe and Bi₂Te₃.", "With spin–orbit coupling a gap in r²SCAN+rVV10 is usually too narrow, unless the bands are inverted, so it needn't be nearer the real one than the gap without."], "caution": "Some of these results are doubtful; see the notes after them.", "structure": {"cell": {"a": 8.686, "c": 6.963}, "sites": [["Tl", "4a", 0, 0, 0.25], ["Al", "4b", 0, 0.5, 0.25], ["Po", "8h", 0.1729, 0.6729, 0]], "relaxed_in": "r²SCAN+rVV10", "starting_structure": "a guess, made by putting other elements into another crystal's structure, with its cell estimated from like compounds, by learned potentials and a fit to DFT's volumes"}, "values": {"electron_mass_mₑ": 0.33, "electron_masses_by_direction_mₑ": {"in the ab plane": 0.29, "along c": 0.44}, "electron_density_of_states_mass_mₑ": 0.33, "effective_density_of_conduction_states_at_300_K_per_cm3": 4.8e+18, "conduction_bottom_at": "zone-boundary point k = (1, 0, 0)", "distance_to_the_next_conduction_band_eV": 1.52, "hole_mass_mₑ": 0.48, "hole_masses_by_direction_mₑ": {"in the ab plane": 0.34, "along c": 3.9}, "hole_density_of_states_mass_mₑ": 0.93, "effective_density_of_valence_states_at_300_K_per_cm3": 2.3e+19, "valence_top_at": "zone-boundary point k = (1, 0, 0)", "distance_to_the_next_valence_band_eV": 0.16}, "ground_state": {"method": "r²SCAN+rVV10", "program": "dft", "energy_above_hull_meV_per_atom": 0, "magnetic_order": "none"}, "notes_on_the_results": {"notes": ["Spin–orbit coupling, which is left out, takes much of HSE06's gap, so the real masses may be far from these, and even several times lighter.", "Spin–orbit coupling may invert these bands, which would make these masses false."]}, "run_times": {"this_property": ["r²SCAN+rVV10 single point with band energies (8 atoms, 96 k-points, bands at 27 k-points): 36 s on 4 vCPUs (Intel Xeon).", "r²SCAN+rVV10 single point with band energies, 5 runs (8 atoms, 96 k-points): from 23 s (bands at 128 k-points) to 34 s (bands at 320 k-points) on 16 vCPUs (Intel Xeon), summing to 2.5 min.", "BoltzTraP2, band interpolation and Boltzmann transport (8 atoms, 3 bands, 624 irreducible k-points): 12 s on 4 vCPUs (Intel Xeon).", "Together these used 42 vCPU-minutes."]}}